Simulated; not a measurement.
{"formula": "TaCoRhZn", "space_group": "F-43m", "property": "magnetic moments under pressure", "method": {"name": "r²SCAN, from cells of slightly less and more volume with the shape and atoms relaxed, at 0 K", "program": "dft", "known_error": "In our tests of r²SCAN on three strongly magnetic metals, the net moment's fall with pressure was within 12% of the measured one in two of them, but three times too small in YFe₂, and in 29 crystals whose d ln m/d ln V was 1 or more, another meta-GGA found no magnetic order in half, and typically differed by a factor of two in the rest."}, "notes": ["The values leave out spin–orbit coupling.", "The remaining notes are on the crystal's structure and ground state.", "r²SCAN puts the magnetic metals Cr, Fe and Co too low in energy beside many of their compounds, so one that has been made can seem unstable, most of all where that element is among its competing phases."], "caution": "The crystal's structure or ground state is in some doubt; see the notes after the results.", "values": {"log_moment_slope_with_log_volume": 1.34, "hydrostatic_bulk_modulus_GPa": 213}, "structure": {"cell": {"a": 6.053}, "sites": [["Ta", "4a", 0, 0, 0], ["Co", "4c", 0.25, 0.25, 0.25], ["Rh", "4d", 0.75, 0.75, 0.75], ["Zn", "4b", 0.5, 0.5, 0.5]], "relaxed_in": "r²SCAN", "starting_structure": "a calculated one from the Alexandria database"}, "ground_state": {"method": "r²SCAN", "program": "dft", "energy_above_hull_meV_per_atom": 27, "magnetic_order": "antiferromagnetic"}, "notes_on_the_results": {"notes": ["With 2% less and more volume (steps of 0.02 in ln V), and the shape and atoms relaxed, in the same magnetic order, the pressure changes by +4.46 and −4.06 GPa, which is a bulk modulus of 213 GPa.", "The integral of the spin density's size, which is 0.48 μB per atom, changes by −2.69% when squeezed and by +2.67% when stretched, so d ln m/d ln V is 1.34.", "The remaining notes are on the crystal's structure and ground state.", "The crystal's relaxation began in space group I-4m2 with 4 atoms in the primitive cell, and ended within 0.03 Å of the higher symmetry of space group F-43m.", "Only some starts reach its moments, and DFT often gives such a metal moments that the real one lacks, so this one's may not be real."]}, "run_times": {"this_property": ["r²SCAN relaxation in a fixed cell, 5 runs (8 atoms, 768 k-points, spin-polarised, 1 step): 16 to 19 s each on 16 vCPUs (AMD EPYC), summing to 87 s."]}}